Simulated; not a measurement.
{"step": "iPr-dad* → CH3CH(CH3)NCHCHNC(CH3)CH3* + H*", "abbreviations": {"iPr-dad": "1,4-diisopropyl-1,4-diazabutadiene, C8H16N2"}, "face": "CoAl(110)", "about": "Part of a network of reactions for the thermal atomic layer deposition of CoAl on itself. The slab was cut from the crystal at rev-vdW-DF2's lattice (a = 2.839 Å), and is 6.2 Å thick, with its lowest 50% of atoms held and Al and Co outermost. It's the face that NiAl and RhAl have lowest in rev-vdW-DF2, and its surface energy is 5% above that of CoAl's own lowest, (210), at the middle of the film's range of chemical potentials. In rev-vdW-DF2's tests of this slab with Cl, CO and an adatom, a finer k-mesh than the energies' moved an energy of adsorption by up to 0.02 eV (0.8%), a wider cell (where the site was the same) by 0.006 eV (0.3%), and more held layers by 0.04 eV (1.9%), where the percentages are of those energies' mean size. The clean slab has no moment in rev-vdW-DF2, but r²SCAN+rVV10 has a magnetic state that is 41 meV an atom lower, which isn't used.", "method": "Plane-wave PAW DFT in our DFT code. rev-vdW-DF2 made the structures and vibrations, from starts that learned potentials proposed, and r²SCAN+rVV10, optB88-vdW and RPBE are single points on those structures. optB88-vdW is close kin to rev-vdW-DF2, so their agreement shows little, and RPBE has no dispersion, so it binds large fragments too weakly. A star marks what is adsorbed. Each fragment is alone in its cell on a clean face, where a film that grows is crowded and rough. Energies are electronic, with no zero-point energy unless they say so. The slab is Al56Co56, with its lowest 56 atoms held, in a cell of 1.60 nm² by 25 Å, with a dipole correction. Its k-mesh is 2×2 shifted for structures and 2×2 shifted for energies, which are extrapolated from a Gaussian smearing of 0.2 eV. Each energy had a search for lower electronic states. rev-vdW-DF2's also tested for a magnet, and the other methods have spin only where it found one. Wavenumbers are with the slab held still, so by the reduced mass the stretch of a bond to one of its atoms is too low, by up to about half where that atom is much the lighter. Reactants and products are each at their lowest found, and apart, from runs that aren't among those timed here. Free molecules and solids were relaxed in rev-vdW-DF2 too, in cells and meshes of their own, and each method has one cutoff for them and the slab. Atoms count as bonded within 1.22 times the sum of their covalent radii plus 0.1 Å, and hollows of different stacking aren't told apart.", "search": "The learned potential PET-MAD began 18 scans and 40 guesses with the bonds half made, and refined the lowest, which it also tried at 24 other places. Another learned potential climbed from 32 copies of the lowest tops. DFT tried 3 of the lowest paths, and a lower one may exist. Moves between sites and conformers are taken to be faster than the step. One calculator jumped between all these structures, which is the likely cause of any warning on its trajectory's energy.", "known_errors": ["Against 15 barriers of small molecules on Ru, Rh, Ir and NiAl, derived from measurements (three are those of functionals that match molecular beams, one of them RPBE), the mean absolute error was 0.41 eV (46% of the mean size) in rev-vdW-DF2, 0.50 (55%) in r²SCAN+rVV10, 0.35 (39%) in optB88-vdW and 0.16 (18%) in RPBE. On average rev-vdW-DF2 put the 7 from the gas 0.56 eV (77%) too low, the 5 splittings on the surface 0.29 eV (31%) too low and the 3 recombinations 0.28 eV (22%) too high. In rev-vdW-DF2, 29 differences between them of over 0.2 eV (0.87 on average) were 58% off, and 86% had the right sign. So rev-vdW-DF2 missed our pass mark (0.2 eV and 25%, with differences under 50% off and 85% right in sign). RPBE met it. Trends between faces are barely tested. No measured case had a halogen, a precursor or a large ligand, or was on Mo or a silicide.", "A random 162 steps were searched again on PET-MAD alone, about three times as hard and from another seed. In rev-vdW-DF2 its top was over 0.1 eV lower (about 14% of a typical barrier) in 24, and that much higher in 11. Only 10 of the lower ones were converged saddles that lead to the products, and those were at most 0.5 eV lower.", "As a test of the program alone, VASP made r²SCAN+rVV10 single points on the same structures for 1099 steps of smaller fragments without spin. Its barriers differed from our DFT code's by a mean 0.004 eV (0.6% of their mean size), and by at most 0.03."], "outcome": "The top is a saddle that was converged on DFT's forces, with a negative curvature along its mode. DFT relaxations from its two sides gave the structures before and after it. Those could stop at 0.05 eV/Å, so either may be a shelf and no true minimum.", "top_above_the_reactants_eV": {"rev-vdW-DF2": 0.62, "r²SCAN+rVV10": 0.59, "optB88-vdW": 0.75, "RPBE": 0.81, "range": "0.22 eV, 32% of their mean size (0.16 eV without RPBE)"}, "top_above_the_free_molecule_eV": {"rev-vdW-DF2": -2.6, "r²SCAN+rVV10": -2.99, "optB88-vdW": -2.44, "RPBE": -0.1, "range": "2.89 eV, 142% of their mean size (0.55 eV without RPBE)", "signs": "agree"}, "reaction_energy_eV": {"rev-vdW-DF2": -0.17, "r²SCAN+rVV10": -0.23, "optB88-vdW": -0.04, "RPBE": 0.03, "range": "0.26 eV, 221% of their mean size (0.19 eV without RPBE)", "signs": "too near zero to tell"}, "rates": {"about": "By transition-state theory, at kT/h over the highest in free energy of the top and the two sides, with no tunnelling, diffusion or count of equivalent paths. Where two fragments meet, a constant is per site, and is to be multiplied by both coverages. The adsorbate's atoms vibrate harmonically on a rigid slab, with imaginary modes and those under 50 cm⁻¹ raised to that, which understates the entropy of what is loosely bound.", "°C": [200, 300, 400], "forward": {"rev-vdW-DF2_zero_point_change_to_the_top_eV": -0.14, "rev-vdW-DF2_prefactor_over_the_top_at_300_°C_per_s": "2.3e+12", "log10_rate_constant_per_s": {"rev-vdW-DF2": [7.2, 8.1, 8.8], "r²SCAN+rVV10": [7.5, 8.4, 9.0], "optB88-vdW": [5.9, 7.0, 7.9], "RPBE": [5.2, 6.5, 7.4], "range": [2.3, 1.9, 1.6], "range_without_RPBE": [1.6, 1.4, 1.1]}}, "backward": {"rev-vdW-DF2_zero_point_change_to_the_top_eV": 0.01, "rev-vdW-DF2_prefactor_over_the_top_at_300_°C_per_s": "5.6e+12", "log10_rate_constant_per_s": {"rev-vdW-DF2": [4.2, 5.7, 6.8], "r²SCAN+rVV10": [3.9, 5.5, 6.6], "optB88-vdW": [4.2, 5.7, 6.8], "RPBE": [4.3, 5.8, 6.9], "range": [0.4, 0.3, 0.3], "range_without_RPBE": [0.3, 0.2, 0.2]}}, "from_the_gas": {"about": "Of an ideal gas that is trapped at every collision, and then either leaves or takes this step, on 15 sites a nm².", "collisions_per_site_and_s_at_10_Pa": [6800.0, 6200.0, 5700.0], "log10_chance_per_collision": {"rev-vdW-DF2": [0.0, 0.0, 0.0], "r²SCAN+rVV10": [0.0, 0.0, 0.0], "optB88-vdW": [0.0, 0.0, 0.0], "RPBE": [-5.4, -5.7, -5.9], "range": [5.4, 5.7, 5.9], "range_without_RPBE": [0.0, 0.0, 0.0]}}}, "in_rev-vdW-DF2": {"apart": {"iPr-dad*": "N to 1 Al and 1 Co (×2); C to 1 Co (×2)", "CH3CH(CH3)NCHCHNC(CH3)CH3*": "C to 1 Co (×3); N to 1 Al and 1 Co (×2)", "H*": "H to 2 Co"}, "along_the_path": {"before": {"eV_against_the_top_on_the_structures_mesh": -0.65, "parting_C17–H18_Å": 1.11, "bonded": "N to 1 Al and 1 Co (×2); C to 1 Co (×2)"}, "top": {"eV_against_the_top_on_the_structures_mesh": 0.0, "parting_C17–H18_Å": 1.42, "bonded": "N to 1 Al and 1 Co (×2); C to 1 Co (×3); H to 1 Co"}, "after": {"eV_against_the_top_on_the_structures_mesh": -0.47, "parting_C17–H18_Å": 2.27, "bonded": "N to 1 Al and 1 Co (×2); C to 1 Co (×3); H to 1 Al and 2 Co"}}, "at_the_top": {"bonds_to_the_slab_Å": {"N11–Al(s)": [2.0], "N11–Co(s)": [2.02], "C12–Co(s)": [2.03], "C14–Co(s)": [1.98], "N16–Co(s)": [2.09], "N16–Al(s)": [2.1], "C17–Co(s)": [2.18], "H18–Co(s)": [1.59]}, "own_bonds_Å": {"C1–C5": 1.52, "C5–C7": 1.53, "C5–N11": 1.49, "N11–C12": 1.44, "C12–C14": 1.46, "C14–N16": 1.42, "N16–C17": 1.43, "C17–C19": 1.52, "C17–C23": 1.52}, "bader_charge_e": -1.55, "bader_charges_e": {"C1": 0.01, "C5": 0.33, "C7": 0.02, "N11": -1.24, "C12": 0.09, "C14": 0.14, "N16": -1.22, "C17": 0.28, "C19": 0.01, "C23": 0.01}, "work_function_eV": {"clean": 5.01, "with_it": 4.05}, "d_band_centre_of_the_bonded_atoms_when_clean_eV": -0.72, "largest_move_of_a_slab_atom_Å": 0.26, "wavenumbers_cm-1": "624i 58 82 92 97 137 148 201 214 227 239 256 258 262 274 328 348 390 398 443 463 487 512 549 607 638 664 790 805 829 895 904 922 924 950 966 983 1016 1069 1077 1107 1125 1135 1150 1179 1204 1236 1292 1315 1326 1341 1350 1360 1367 1416 1419 1427 1432 1436 1443 1451 1453 1717 2870 2883 2916 2924 2927 2931 2978 2989 2993 2997 3000 3005 3011 3012 3016", "structure_Å": "C1 0.00 0.00 3.36; H2 0.35 0.74 2.62; H3 -1.03 0.26 3.66; H4 0.63 0.08 4.26; C5 0.08 -1.41 2.79; H6 1.13 -1.61 2.50; C7 -0.32 -2.47 3.82; H8 0.33 -2.40 4.71; H9 -1.36 -2.32 4.16; H10 -0.23 -3.48 3.40; N11 -0.69 -1.60 1.53; C12 -2.12 -1.41 1.60; H13 -2.48 -0.52 2.16; C14 -2.95 -2.60 1.66; H15 -2.54 -3.48 2.18; N16 -4.37 -2.48 1.62; C17 -5.16 -3.51 2.22; H18 -5.76 -4.39 1.29; C19 -6.40 -2.94 2.91; H20 -7.17 -3.72 3.06; H21 -6.85 -2.11 2.34; H22 -6.10 -2.55 3.89; C23 -4.47 -4.52 3.13; H24 -3.68 -5.11 2.63; H25 -5.22 -5.24 3.49; H26 -4.04 -4.01 4.00; Al(s) -0.29 -2.96 0.13; Co(s) -0.45 -0.46 -0.11; Co(s) -2.69 -2.07 -0.23; Al(s) -5.07 -1.17 0.14; Co(s) -5.03 -3.71 0.06"}}, "notes": ["Whatever has over nine atoms other than H is in a wider cell than the rest. Each energy is taken against its own cell's clean slab.", "No barrier was sought between the gas and its adsorbed state."], "run_times": ["a search for a fragment's poses with the learned potential PET-MAD (138 atoms): 762 s on 16 vCPUs (AMD EPYC).", "a search for a step's saddles with the learned potential PET-MAD (138 atoms): 850 s on 16 vCPUs (AMD EPYC).", "rev-vdW-DF2 search for a saddle and its ends in our DFT code, with the learned potential PET-MAD choosing the steps (138 atoms): 1,821 s on 16 vCPUs (Intel Xeon).", "rev-vdW-DF2 relaxation of a slab in our DFT code (112 atoms): 90 s on 16 vCPUs (AMD EPYC).", "rev-vdW-DF2 single point on a slab in our DFT code, with a search for lower electronic states, 3 runs (112 to 138 atoms): 39 to 1,436 s each on 16 vCPUs (AMD EPYC).", "r²SCAN+rVV10 single point on a slab in our DFT code, with a search for lower electronic states, 2 runs (112 to 138 atoms): 162 to 229 s each on 16 vCPUs (AMD EPYC).", "optB88-vdW single point on a slab in our DFT code, with a search for lower electronic states, 2 runs (112 to 138 atoms): 59 to 73 s each on 16 vCPUs (AMD EPYC).", "RPBE single point on a slab in our DFT code, with a search for lower electronic states, 2 runs (112 to 138 atoms): 36 to 37 s each on 16 vCPUs (AMD EPYC).", "searches for saddles and their ends with a learned potential, and not DFT (138 atoms): 19 s on one shared H100.", "rev-vdW-DF2 force constants of an adsorbate by finite differences in our DFT code, 5 runs (138 atoms): 623 to 3,863 s each on 16 vCPUs (AMD EPYC, Intel Xeon)."]}